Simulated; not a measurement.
{"formula": "BaTi6O12", "space_group": "P-1", "property": "electric field gradients and quadrupole couplings", "method": {"name": "r²SCAN+U (U = 1.4 eV on Ti)", "program": "dft", "known_error": "In our tests on 74 crystals, none a known magnet or with a U, 83 quadrupole couplings lay typically 10% from the measured ones, but small ones can be far off, and in four salts with nearly degenerate d orbitals Fe's Mössbauer splittings were mostly 1.6 to 3 times too large."}, "notes": ["The gradients are for atoms at rest. Vzz is the tensor's principal value of largest size. A coupling is the size of eQVzz/h, for the isotope's tabulated quadrupole moment Q (Stone, IAEA, INDC(NDS)-0833, 2021). A site's number counts its element's sites in the structure's order.", "The gradients are those of the magnetic state, whose order, uneven filling of the orbitals or slight distortion can give a site a gradient or an asymmetry that the structure's symmetry forbids. Where it makes a site's atoms differ, the largest is given. An NQR line leaves out the hyperfine field of that order, which would split it.", "The remaining notes are on the crystal's structure and ground state.", "r²SCAN+U can choose the wrong magnetic order, or give one to a crystal that really has none.", "A U can give moments to a compound with one d electron that really has none, as it does the metal SrVO₃, and VO₂, whose ions really pair.", "With a U, an order of the d orbitals can distort a crystal far more than it really does."], "caution": "Some of these results are doubtful; see the notes after them.", "structure": {"cell": {"a": 8.413, "b": 8.425, "c": 8.506, "alpha": 105.2, "beta": 107.41, "gamma": 115.56}, "sites": [["Ba", "2i", 0.2241, 0.2256, 0.0065], ["Ti", "2i", 0.0127, 0.5033, 0.1868], ["Ti", "2i", 0.1706, 0.9872, 0.4791], ["Ti", "2i", 0.1743, 0.3555, 0.5221], ["Ti", "2i", 0.3121, 0.8286, 0.8148], ["Ti", "2i", 0.3437, 0.8327, 0.1797], ["Ti", "2i", 0.4998, 0.6892, 0.5195], ["O", "2i", 0.127, 0.8254, 0.615], ["O", "2i", 0.1341, 0.1749, 0.6417], ["O", "2i", 0.1554, 0.8009, 0.2781], ["O", "2i", 0.1584, 0.8101, 0.9493], ["O", "2i", 0.1831, 0.5469, 0.7104], ["O", "2i", 0.1863, 0.1501, 0.3503], ["O", "2i", 0.189, 0.5467, 0.0515], ["O", "2i", 0.199, 0.4956, 0.3758], ["O", "2i", 0.4555, 0.1434, 0.6174], ["O", "2i", 0.464, 0.4985, 0.6431], ["O", "2i", 0.4857, 0.1269, 0.946], ["O", "2i", 0.4894, 0.1269, 0.2774]], "relaxed_in": "r²SCAN+U (U = 1.4 eV on Ti)", "starting_structure": "a calculated one from the Materials Project"}, "values": {"sites": {"Ba": {"Vzz_1e21_V_per_m2": 14.5, "asymmetry": 0.04, "isotope": "137Ba", "quadrupole_coupling_size_MHz": 82.6, "highest_NQR_line_MHz": 41.3}, "Ti1": {"Vzz_1e21_V_per_m2": 2.31, "asymmetry": 0.33, "Vzz_axis": "towards a neighbouring O", "isotope": "49Ti", "quadrupole_coupling_size_MHz": 13.8, "highest_NQR_line_MHz": 2.92}, "Ti2": {"Vzz_1e21_V_per_m2": -0.73, "asymmetry": 0.38, "Vzz_axis": "at 54° to its shortest bond (to O)", "isotope": "49Ti", "quadrupole_coupling_size_MHz": 4.37, "highest_NQR_line_MHz": 0.923}, "Ti3": {"Vzz_1e21_V_per_m2": 1.67, "asymmetry": 0.52, "Vzz_axis": "at 87° to its shortest bond (to O)", "isotope": "49Ti", "quadrupole_coupling_size_MHz": 9.97, "highest_NQR_line_MHz": 2.08}, "Ti4": {"Vzz_1e21_V_per_m2": -0.71, "asymmetry": 0.8, "Vzz_axis": "at 76° to its shortest bond (to O)", "isotope": "49Ti", "quadrupole_coupling_size_MHz": 4.25, "highest_NQR_line_MHz": 0.847}, "Ti5": {"Vzz_1e21_V_per_m2": 1.65, "asymmetry": 0.51, "Vzz_axis": "at 89° to its shortest bond (to O)", "isotope": "49Ti", "quadrupole_coupling_size_MHz": 9.83, "highest_NQR_line_MHz": 2.05}, "Ti6": {"Vzz_1e21_V_per_m2": 2.81, "asymmetry": 0.32, "Vzz_axis": "towards a neighbouring O", "isotope": "49Ti", "quadrupole_coupling_size_MHz": 16.8, "highest_NQR_line_MHz": 3.55}, "O1": {"Vzz_1e21_V_per_m2": -1.93, "asymmetry": 0.62, "isotope": "17O", "quadrupole_coupling_size_MHz": 1.19, "highest_NQR_line_MHz": 0.337}, "O2": {"Vzz_1e21_V_per_m2": 0.5, "asymmetry": 0.37, "isotope": "17O", "quadrupole_coupling_size_MHz": 0.307, "highest_NQR_line_MHz": 0.09}, "O3": {"Vzz_1e21_V_per_m2": -1.49, "asymmetry": 0.6, "isotope": "17O", "quadrupole_coupling_size_MHz": 0.923, "highest_NQR_line_MHz": 0.261}, "O4": {"Vzz_1e21_V_per_m2": -1.04, "asymmetry": 0.83, "isotope": "17O", "quadrupole_coupling_size_MHz": 0.647, "highest_NQR_line_MHz": 0.176}, "O5": {"Vzz_1e21_V_per_m2": -1.88, "asymmetry": 0.33, "isotope": "17O", "quadrupole_coupling_size_MHz": 1.16, "highest_NQR_line_MHz": 0.342}, "O6": {"Vzz_1e21_V_per_m2": -1.14, "asymmetry": 0.83, "isotope": "17O", "quadrupole_coupling_size_MHz": 0.704, "highest_NQR_line_MHz": 0.191}, "O7": {"Vzz_1e21_V_per_m2": 0.85, "asymmetry": 0.83, "isotope": "17O", "quadrupole_coupling_size_MHz": 0.528, "highest_NQR_line_MHz": 0.144}, "O8": {"Vzz_1e21_V_per_m2": -1.55, "asymmetry": 0.28, "isotope": "17O", "quadrupole_coupling_size_MHz": 0.962, "highest_NQR_line_MHz": 0.284}, "O9": {"Vzz_1e21_V_per_m2": -1.85, "asymmetry": 0.48, "isotope": "17O", "quadrupole_coupling_size_MHz": 1.15, "highest_NQR_line_MHz": 0.33}, "O10": {"Vzz_1e21_V_per_m2": 0.97, "asymmetry": 0.71, "isotope": "17O", "quadrupole_coupling_size_MHz": 0.602, "highest_NQR_line_MHz": 0.167}, "O11": {"Vzz_1e21_V_per_m2": -0.67, "asymmetry": 0.5, "isotope": "17O", "quadrupole_coupling_size_MHz": 0.412, "highest_NQR_line_MHz": 0.118}, "O12": {"Vzz_1e21_V_per_m2": -1.91, "asymmetry": 0.22, "isotope": "17O", "quadrupole_coupling_size_MHz": 1.18, "highest_NQR_line_MHz": 0.352}}}, "ground_state": {"method": "r²SCAN+U", "program": "dft", "energy_above_hull_meV_per_atom": 0, "magnetic_order": "ferromagnetic"}, "notes_on_the_results": {"notes": ["Where the asymmetry is near 1, Vzz's sign and axis say little.", "The remaining notes are on the crystal's structure and ground state.", "The crystal's relaxation began in space group I4/m with 38 atoms in the primitive cell, and didn't keep that symmetry.", "The electrons with a U may settle in several states, and this is the lowest that a search found in this cell."]}, "run_times": {"this_property": ["r²SCAN+U single point with electric field gradients (38 atoms, 192 k-points, spin-polarised): 4.1 min on 16 vCPUs (AMD EPYC)."]}}